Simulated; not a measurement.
{"formula": "BaSeCl", "space_group": "Immm", "property": "relaxed structure and formation energy", "method": {"name": "r²SCAN+rVV10", "program": "dft"}, "notes": ["A learned potential took the relaxation's first steps, and DFT finished it. No distortion of lower symmetry was looked for, except any that an order of spins or orbitals brings, so the crystal may be unstable against one.", "The hull is built from a list of measured and predicted phases of these elements, in the same method. Most of those were relaxed by a learned potential and then loosely by DFT, which in a few left the potential's cell as it was.", "The formation energy is relative to bcc Ba, trigonal Se and Cl₂ molecules.", "Our list of phases has no other structure of this formula, so none was compared.", "The gap in r²SCAN+rVV10 is typically 20 to 30% too narrow, by our tests."], "structure": {"cell": {"a": 4.596, "b": 5.783, "c": 15.043}, "sites": [["Ba", "4i", 0, 0, 0.3599], ["Se", "4g", 0, 0.2919, 0], ["Cl", "4j", 0.5, 0, 0.2197]], "relaxed_in": "r²SCAN+rVV10", "before_relaxation": {"source": "a calculated one from the Alexandria database", "space_group": "Immm", "cell": {"a": 4.653, "b": 5.884, "c": 15.408}, "sites": [["Ba", "4i", 0, 0, 0.3603], ["Se", "4g", 0, 0.2935, 0], ["Cl", "4j", 0.5, 0, 0.2217]]}}, "values": {"formation_energy_eV_per_atom": -2.31, "energy_above_hull_meV_per_atom": 26, "cohesive_energy_eV_per_atom": 4.39, "band_gap_eV": 1.49, "gap_is_direct": false, "least_direct_gap_eV": 1.91, "density_g_per_cm3": 4.18, "volume_Å3_per_atom": 33.32, "magnetic_order": "none", "dimensions_of_bonding": 3, "is_polar": false, "nearest_neighbours_Å": {"Se–Se": 2.41, "Ba–Cl": 3.12}, "neighbours": {"Ba": "4 Cl (2 at 3.12 and 2 at 3.13 Å) and 4 Se at 3.34 Å", "Se": "1 Se at 2.41 Å and 4 Ba at 3.34 Å", "Cl": "4 Ba (2 at 3.12 and 2 at 3.13 Å)"}, "lowest_mixture_of_other_formulas": [{"formula": "BaCl2", "space_group": "Pnma", "share_of_atoms": 0.5, "formation_energy_eV_per_atom": -3.03, "structure_is_from": "the Materials Project"}, {"formula": "BaSe3", "space_group": "P-42_1m", "share_of_atoms": 0.333, "formation_energy_eV_per_atom": -1.266, "structure_is_from": "the Materials Project"}, {"formula": "BaSe", "space_group": "Fm-3m", "share_of_atoms": 0.167, "formation_energy_eV_per_atom": -2.395, "structure_is_from": "the Materials Project"}], "energy_above_that_mixture_meV_per_atom": 26}, "notes_on_the_results": {"notes": ["Through its 4 Se and 4 Cl, Ba shares faces with 3 Ba, edges with 6 Ba, and corners with 2 Ba.", "The relaxed crystal is itself among the listed phases, one from Alexandria.", "No moments survive from a start with parallel spins.", "The band gap is indirect, from the zone-boundary point k = (0, 0, 1) to a point near k = (0, 0.5, 0). The least direct gap lies at a point near k = (0, 0.5, 0). Here k is in the reciprocal axes of the conventional cell."], "on_the_method": {"known_error": "On compounds with a large volume per atom in our tests, it missed measured formation enthalpies by 0.06 eV per atom and volumes by 1.7% on average. Its competing phases and elements may have used any of our builds. Put on one zero, their energies agreed within 0.13 meV per atom in nine of ten, but about one magnetic run in fifty ended in another state."}}, "run_times": {"relaxation_and_ground_state": ["The learned potential PET-MAD, first guess at the structure, which DFT may not use (6 atoms): 13 s on 4 vCPUs (AMD EPYC).", "r²SCAN+rVV10 single point, 2 runs (6 atoms): 11 s (200 k-points) and 19 s (48 k-points, spin-polarised) on 4 vCPUs (Intel Xeon).", "r²SCAN+rVV10 relaxation (6 atoms, 48 k-points, 5 steps): 19 s on 4 vCPUs (AMD EPYC 7R32).", "r²SCAN+rVV10 single point with band energies, 2 runs (6 atoms, 48 k-points): 8 s (bands at 31 k-points) and 13 s (bands at 79 k-points) on 4 vCPUs (Intel Xeon 6975P-C).", "Together these used 5.5 vCPU-minutes."]}}